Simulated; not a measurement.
{"material": "amorphous Hf₀.₆Nb₀.₄O₂.₂ on monolayer MoS₂", "family": "amorphous insulators on monolayer channels", "design": {"channel": "MoS2", "host": "Hf", "guest": "Nb", "share": 0.4, "nitrogen": 0}, "what": "one periodic stack of amorphous Hf₀.₆Nb₀.₄O₂.₂ and monolayer MoS₂, with two interfaces", "formula": "Hf21Mo12Nb14H8O81S24", "method": "A stack is periodic, with one perfect trigonal prismatic sheet of 12 formula units between the two faces of a film of the insulator. The film was melted and quenched alone by the learned potential PET-MAD, with every mass set to 25 u, and four hydrogens on each face, which extra anions balance (two H₂O in an oxide). Restraints kept it within 21 Å, the anions apart, and each hydrogen on an anion near its face. That potential, with D3's dispersion, laid the sheet on the film and set the stack's height. Then r²SCAN+rVV10 relaxed its atoms for up to about eight steps at Γ, and r²SCAN at one other k-point lined up the sheet and the film's middle by the potentials at their atoms. The insulator's edges are medians over 6 cells of the glass alone, which PET-MAD quenched and r²SCAN relaxed. They are from PBE0 with 1/ε∞ of exact exchange, in one snapshot of PET-MAD's zero-point and 300 K vibrations. The sheet is cut from the 2H crystal, as r²SCAN+rVV10 relaxes that. Its edges are the free sheet's in HSE06, each moved as spin–orbit coupling moves r²SCAN's. The code is our DFT code, but for the crystal, the spin–orbit shifts and the glass's ε∞, which are VASP's.", "check_against_measurements": {"summary": "This method failed its check, against 20 barriers for holes by photoemission on MoS₂ and WS₂ of one or more layers. A change of insulator was 1.31 eV off (root mean square), where 0.5 was allowed and predicting no change gives 1.28. The values were 1.0 eV off, and the worst, one each of TiO₂ and ZnO, 2.5 eV. Three changes of channel on silica were 0.95 eV off, against 0.57. Six conduction edges by internal photoemission were from 0.4 eV too low to 1.4 eV too high. These figures are from before hydrogen was tethered to the anions in the melt. The channel's gap, which the barrier for electrons subtracts, is unchecked, as are the density, the permittivity and the bonds.", "properties": {}}, "caveats": ["The barriers rest on the dipoles of the film's faces, which the potential and the assumed amount of hydrogen set, and the standard errors leave that out. The potential feels no long-range field, and nothing keeps a film unpolarised. So a stack's barriers are for the film's middle, between faces whose own can differ by 2 eV. An insulator that is grown on a sheet may meet it quite differently, and its screening of the sheet's gap isn't included.", "A stack has a gap if r²SCAN gives it over 0.3 eV at its one k-point. The others are averaged in, and the mean is unsound if they are the majority.", "By our own rule, a cell is partly crystallised if its cations' strongest Bragg peak is over half a perfect crystal's. Glassy ones have 0.15 to 0.4 of it, and some lie between.", "The hybrid's gaps of these glasses can miss those of real films by about 2 eV either way. Silica's is 9.9 eV against a measured 8.9 (Afanas'ev and Stesmans, 2000).", "The quick quench leaves defects in some films, such as molecules of water, or silicon with under four anions."], "against_photoemission": "This very pair wasn't compared. In the check's Hf₀.₆₄Al₀.₃₆O₁.₈₂ on multilayer MoS₂, the barrier for holes is 0.34 eV below one group's measured value. In the check's HfO₂ on multilayer MoS₂, the barrier for holes is 0.19 eV above the median of 2 series of measurements (whose values span 0.2 eV). This design may miss by another amount.", "this_stack": {"electron_barrier_ev": 1.9, "hole_barrier_ev": 1.532, "r2scan_gap_at_one_k_point_ev": 2.148}, "mean_of_all_stacks": {"electron_barrier_ev": 1.162, "hole_barrier_ev": 2.266, "percent_with_a_gap": 100.0}, "partly_crystallised": false, "strongest_bragg_peak_of_the_cations": 0.27, "closest_pair_across_without_hydrogen": {"atoms": "S–O", "angstrom": 3.16}, "hydrogens_on_no_anion": 0, "oxygens_with_two_or_more_hydrogens": 1, "quench_ps": 14.1, "structure_from_learned_potential": {"lattice_angstrom": [[11.0, 0.0, 0.0], [-5.5, 9.526, 0.0], [0.0, 0.0, 26.215]], "sites_fractional": [["Mo", 0.177, 0.68, 0.0623], ["S", 0.8425, 0.3471, 0.003], ["S", 0.8424, 0.347, 0.1217], ["Mo", 0.3415, 0.013, 0.0621], ["S", 0.0099, 0.681, 0.0037], ["S", 0.0095, 0.682, 0.1201], ["Mo", 0.1755, 0.1803, 0.0623], ["S", 0.8412, 0.8468, 0.0032], ["S", 0.8427, 0.848, 0.1219], ["Mo", 0.3418, 0.5134, 0.0627], ["S", 0.0087, 0.1802, 0.0031], ["S", 0.0089, 0.1807, 0.1217], ["Mo", 0.5088, 0.8466, 0.0626], ["S", 0.1759, 0.5131, 0.0031], ["S", 0.175, 0.5131, 0.1218], ["Mo", 0.5091, 0.348, 0.0625], ["S", 0.1754, 0.0143, 0.0027], ["S", 0.1755, 0.0141, 0.1215], ["Mo", 0.6756, 0.681, 0.063], ["S", 0.3423, 0.3475, 0.0032], ["S", 0.3416, 0.3469, 0.1218], ["Mo", 0.8421, 0.0134, 0.0625], ["S", 0.5088, 0.68, 0.0035], ["S", 0.5082, 0.6803, 0.1221], ["Mo", 0.6765, 0.1802, 0.0622], ["S", 0.3429, 0.8464, 0.0029], ["S", 0.3422, 0.8472, 0.1217], ["Mo", 0.8414, 0.5131, 0.0625], ["S", 0.5096, 0.1809, 0.0031], ["S", 0.5096, 0.1803, 0.1209], ["Mo", 0.0087, 0.8489, 0.0621], ["S", 0.676, 0.5158, 0.0037], ["S", 0.6757, 0.5144, 0.1222], ["Mo", 0.0089, 0.347, 0.0624], ["S", 0.6754, 0.013, 0.0032], ["S", 0.6756, 0.0138, 0.1217], ["O", 0.4663, 0.9243, 0.5128], ["O", 0.9014, 0.5891, 0.8888], ["O", 0.9482, 0.5562, 0.7284], ["Hf", 0.6822, 0.2875, 0.5917], ["O", 0.5489, 0.437, 0.4459], ["Hf", 0.5018, 0.7194, 0.565], ["Hf", 0.4643, 0.0922, 0.4798], ["O", 0.5041, 0.8727, 0.6103], ["O", 0.6753, 0.0704, 0.3425], ["Hf", 0.3934, 0.0782, 0.6791], ["O", 0.4499, 0.519, 0.5774], ["O", 0.889, 0.0229, 0.3581], ["O", 0.756, 0.5403, 0.8013], ["Nb", 0.0129, 0.53, 0.4471], ["O", 0.2908, 0.254, 0.5362], ["Nb", 0.0833, 0.5343, 0.5726], ["O", 0.4392, 0.2746, 0.6906], ["O", 0.8684, 0.9988, 0.6551], ["O", 0.8122, 0.6236, 0.3223], ["O", 0.3409, 0.681, 0.2717], ["Hf", 0.3345, 0.8863, 0.5817], ["O", 0.8629, 0.3263, 0.2992], ["O", 0.6507, 0.5681, 0.7031], ["Nb", 0.8335, 0.0354, 0.5882], ["O", 0.7578, 0.0836, 0.7974], ["O", 0.4549, 0.4668, 0.256], ["O", 0.4035, 0.1645, 0.3373], ["Hf", 0.5135, 0.3303, 0.2859], ["O", 0.3474, 0.6744, 0.734], ["O", 0.2834, 0.397, 0.4531], ["Hf", 0.29, 0.7489, 0.7897], ["O", 0.0166, 0.1237, 0.5591], ["O", 0.2877, 0.9967, 0.5277], ["Hf", 0.5909, 0.3634, 0.8186], ["O", 0.7246, 0.59, 0.5217], ["O", 0.1451, 0.4047, 0.5766], ["Nb", 0.2946, 0.9915, 0.3677], ["O", 0.737, 0.3322, 0.665], ["O", 0.6342, 0.4199, 0.8928], ["Nb", 0.8236, 0.3589, 0.7262], ["Hf", 0.5245, 0.4263, 0.5294], ["Nb", 0.7416, 0.2425, 0.3739], ["O", 0.8886, 0.3944, 0.8074], ["O", 0.0411, 0.575, 0.3306], ["Hf", 0.9612, 0.6161, 0.8086], ["Nb", 0.0466, 0.078, 0.3946], ["O", 0.4984, 0.1016, 0.614], ["O", 0.7772, 0.1648, 0.5821], ["O", 0.0216, 0.8311, 0.8173], ["O", 0.14, 0.618, 0.8322], ["O", 0.4862, 0.9934, 0.7302], ["O", 0.8716, 0.5656, 0.4258], ["Hf", 0.1392, 0.302, 0.5124], ["O", 0.4729, 0.6682, 0.4919], ["Hf", 0.443, 0.7931, 0.4481], ["Nb", 0.5804, 0.0652, 0.7981], ["O", 0.6771, 0.3663, 0.3469], ["Hf", 0.4913, 0.4735, 0.6542], ["O", 0.5478, 0.1667, 0.8463], ["O", 0.0689, 0.1179, 0.7542], ["O", 0.0345, 0.4124, 0.4971], ["O", 0.3727, 0.9407, 0.4211], ["O", 0.1969, 0.2327, 0.3655], ["Nb", 0.2262, 0.6497, 0.3427], ["Nb", 0.895, 0.682, 0.5572], ["O", 0.4049, 0.1813, 0.2375], ["O", 0.0373, 0.1353, 0.4593], ["O", 0.6933, 0.4079, 0.2472], ["O", 0.3429, 0.1628, 0.4363], ["Nb", 0.0596, 0.9198, 0.7556], ["O", 0.6282, 0.19, 0.4304], ["O", 0.713, 0.8694, 0.5576], ["O", 0.4922, 0.4631, 0.3522], ["Hf", 0.6739, 0.8824, 0.3647], ["O", 0.0999, 0.7436, 0.5966], ["O", 0.8736, 0.4748, 0.5742], ["O", 0.7213, 0.7436, 0.3965], ["Hf", 0.7639, 0.7625, 0.6845], ["O", 0.108, 0.9434, 0.3846], ["O", 0.9184, 0.3504, 0.4062], ["O", 0.4574, 0.8896, 0.8273], ["Hf", 0.2864, 0.2647, 0.7397], ["Hf", 0.4813, 0.8154, 0.6852], ["O", 0.9927, 0.87, 0.5376], ["O", 0.0354, 0.6372, 0.5072], ["O", 0.4457, 0.7404, 0.371], ["O", 0.3106, 0.4091, 0.6913], ["O", 0.2305, 0.0296, 0.6286], ["O", 0.8208, 0.705, 0.6169], ["O", 0.9864, 0.8107, 0.6927], ["O", 0.1998, 0.6458, 0.4185], ["Hf", 0.7101, 0.566, 0.3917], ["Nb", 0.8575, 0.5084, 0.2864], ["Nb", 0.3699, 0.3345, 0.4104], ["O", 0.5796, 0.3985, 0.6014], ["Hf", 0.1634, 0.0511, 0.5628], ["Hf", 0.8591, 0.0565, 0.7372], ["O", 0.2574, 0.0583, 0.7402], ["O", 0.6135, 0.7512, 0.2987], ["O", 0.5731, 0.265, 0.523], ["Nb", 0.4476, 0.5871, 0.3029], ["O", 0.5568, 0.6946, 0.6483], ["O", 0.4103, 0.3456, 0.7978], ["O", 0.2869, 0.6841, 0.5624], ["O", 0.6427, 0.2596, 0.7602], ["O", 0.8613, 0.8735, 0.7523], ["O", 0.3037, 0.847, 0.6629], ["O", 0.2727, 0.8492, 0.3251], ["O", 0.6349, 0.9253, 0.4333], ["O", 0.157, 0.788, 0.7515], ["O", 0.0764, 0.5313, 0.6444], ["O", 0.6677, 0.892, 0.7163], ["O", 0.908, 0.2527, 0.7156], ["O", 0.2561, 0.4979, 0.3341], ["Hf", 0.0943, 0.706, 0.6747], ["O", 0.9805, 0.615, 0.2343], ["H", 0.8143, 0.2541, 0.2739], ["H", 0.4193, 0.1928, 0.2012], ["H", 0.9743, 0.6352, 0.1988], ["H", 0.3932, 0.7752, 0.2583], ["H", 0.9603, 0.3743, 0.818], ["H", 0.9569, 0.5763, 0.9143], ["H", 0.7972, 0.5218, 0.8951], ["H", 0.6, 0.3424, 0.9163]]}, "structure_after_r2scan": {"lattice_angstrom": [[11.0, 0.0, 0.0], [-5.5, 9.526, 0.0], [0.0, 0.0, 26.215]], "sites_fractional": [["Mo", 0.2276, 0.7442, 0.0626], ["S", 0.8942, 0.4114, 0.003], ["S", 0.8935, 0.4101, 0.1222], ["Mo", 0.3932, 0.077, 0.0624], ["S", 0.0604, 0.7439, 0.0031], ["S", 0.061, 0.7455, 0.1217], ["Mo", 0.2275, 0.2444, 0.0625], ["S", 0.8932, 0.9108, 0.003], ["S", 0.8942, 0.9113, 0.1222], ["Mo", 0.3938, 0.5774, 0.0628], ["S", 0.0606, 0.2444, 0.003], ["S", 0.0607, 0.2444, 0.1222], ["Mo", 0.5604, 0.9109, 0.0627], ["S", 0.2275, 0.5776, 0.0031], ["S", 0.2271, 0.5774, 0.1224], ["Mo", 0.5606, 0.4115, 0.0629], ["S", 0.2271, 0.0778, 0.0027], ["S", 0.2267, 0.0775, 0.122], ["Mo", 0.7272, 0.7443, 0.0629], ["S", 0.3943, 0.4113, 0.0031], ["S", 0.3937, 0.4106, 0.1224], ["Mo", 0.8938, 0.0776, 0.0626], ["S", 0.5605, 0.744, 0.0033], ["S", 0.5604, 0.7442, 0.1225], ["Mo", 0.7274, 0.244, 0.0624], ["S", 0.3938, 0.9105, 0.0029], ["S", 0.3938, 0.911, 0.1223], ["Mo", 0.8934, 0.5774, 0.0629], ["S", 0.5603, 0.2443, 0.0032], ["S", 0.5606, 0.2439, 0.1219], ["Mo", 0.0604, 0.9115, 0.0623], ["S", 0.7274, 0.5781, 0.0034], ["S", 0.7272, 0.5777, 0.1227], ["Mo", 0.0607, 0.4111, 0.0626], ["S", 0.727, 0.0772, 0.0029], ["S", 0.7273, 0.0777, 0.1222], ["O", 0.4525, 0.9049, 0.5129], ["O", 0.8851, 0.5657, 0.8847], ["O", 0.9425, 0.5343, 0.7267], ["Hf", 0.6674, 0.2676, 0.5941], ["O", 0.5358, 0.4146, 0.445], ["Hf", 0.4867, 0.6999, 0.564], ["Hf", 0.4519, 0.0732, 0.4807], ["O", 0.4881, 0.8517, 0.61], ["O", 0.6626, 0.0566, 0.3419], ["Hf", 0.3788, 0.0553, 0.684], ["O", 0.4362, 0.4999, 0.5765], ["O", 0.8737, 0.0062, 0.3563], ["O", 0.7429, 0.4751, 0.7877], ["Nb", 0.9991, 0.5131, 0.4466], ["O", 0.2759, 0.2333, 0.5366], ["Nb", 0.07, 0.5149, 0.5725], ["O", 0.4164, 0.2505, 0.6902], ["O", 0.8539, 0.9792, 0.6543], ["O", 0.7974, 0.6106, 0.321], ["O", 0.3308, 0.6749, 0.2713], ["Hf", 0.3208, 0.8689, 0.583], ["O", 0.8473, 0.3158, 0.2984], ["O", 0.6325, 0.5492, 0.7028], ["Nb", 0.8191, 0.016, 0.5878], ["O", 0.7392, 0.0502, 0.8006], ["O", 0.4405, 0.4517, 0.257], ["O", 0.3864, 0.1616, 0.3413], ["Hf", 0.5015, 0.3177, 0.2862], ["O", 0.3342, 0.6515, 0.7355], ["O", 0.2723, 0.3732, 0.4528], ["Hf", 0.2872, 0.7432, 0.7876], ["O", 0.0028, 0.1042, 0.5591], ["O", 0.2776, 0.9814, 0.5295], ["Hf", 0.5665, 0.3299, 0.8183], ["O", 0.7098, 0.5676, 0.5215], ["O", 0.1312, 0.3843, 0.5757], ["Nb", 0.2835, 0.9808, 0.3696], ["O", 0.7192, 0.3313, 0.6668], ["O", 0.6183, 0.4259, 0.8872], ["Nb", 0.7891, 0.3437, 0.7305], ["Hf", 0.5089, 0.4041, 0.5294], ["Nb", 0.7262, 0.2289, 0.3728], ["O", 0.8861, 0.3679, 0.8069], ["O", 0.0282, 0.5672, 0.3292], ["Hf", 0.9596, 0.5924, 0.8053], ["Nb", 0.0286, 0.0591, 0.3944], ["O", 0.4897, 0.0826, 0.6201], ["O", 0.7627, 0.1461, 0.583], ["O", 0.9874, 0.7965, 0.8154], ["O", 0.1352, 0.6055, 0.8297], ["O", 0.4461, 0.9462, 0.7395], ["O", 0.857, 0.5492, 0.4251], ["Hf", 0.1246, 0.2813, 0.5116], ["O", 0.4585, 0.6492, 0.4909], ["Hf", 0.4268, 0.7739, 0.4478], ["Nb", 0.5661, 0.0391, 0.8035], ["O", 0.6632, 0.3554, 0.3461], ["Hf", 0.4727, 0.4505, 0.6542], ["O", 0.5479, 0.1532, 0.8515], ["O", 0.0464, 0.0962, 0.7535], ["O", 0.0244, 0.3957, 0.4949], ["O", 0.3568, 0.9207, 0.4219], ["O", 0.1782, 0.216, 0.3667], ["Nb", 0.2131, 0.6379, 0.3414], ["Nb", 0.8807, 0.6616, 0.5567], ["O", 0.4044, 0.159, 0.2398], ["O", 0.0169, 0.1163, 0.4589], ["O", 0.6787, 0.3944, 0.2464], ["O", 0.3272, 0.1395, 0.4375], ["Nb", 0.0342, 0.8941, 0.7555], ["O", 0.6086, 0.173, 0.4281], ["O", 0.6991, 0.849, 0.5575], ["O", 0.479, 0.4528, 0.3529], ["Hf", 0.6602, 0.8676, 0.364], ["O", 0.0843, 0.7232, 0.5968], ["O", 0.8608, 0.4548, 0.5747], ["O", 0.7109, 0.731, 0.3964], ["Hf", 0.7459, 0.7424, 0.6826], ["O", 0.0958, 0.9279, 0.384], ["O", 0.9016, 0.3329, 0.4053], ["O", 0.4425, 0.8687, 0.8346], ["Hf", 0.2639, 0.2412, 0.7388], ["Hf", 0.4626, 0.7898, 0.6847], ["O", 0.9803, 0.8511, 0.5387], ["O", 0.02, 0.6188, 0.5066], ["O", 0.4306, 0.717, 0.3707], ["O", 0.2931, 0.3895, 0.6915], ["O", 0.2205, 0.0066, 0.6294], ["O", 0.8044, 0.681, 0.6166], ["O", 0.9688, 0.7898, 0.6921], ["O", 0.1855, 0.629, 0.4173], ["Hf", 0.6958, 0.5514, 0.392], ["Nb", 0.8442, 0.4987, 0.2844], ["Nb", 0.358, 0.3116, 0.4089], ["O", 0.5582, 0.3735, 0.6013], ["Hf", 0.1508, 0.032, 0.5646], ["Hf", 0.839, 0.0388, 0.7367], ["O", 0.2333, 0.0341, 0.7406], ["O", 0.5984, 0.7398, 0.297], ["O", 0.562, 0.244, 0.5244], ["Nb", 0.4337, 0.5749, 0.3032], ["O", 0.5382, 0.6723, 0.6477], ["O", 0.3872, 0.3138, 0.7976], ["O", 0.2722, 0.6666, 0.5616], ["O", 0.597, 0.2094, 0.7584], ["O", 0.838, 0.8513, 0.7505], ["O", 0.2888, 0.8254, 0.6639], ["O", 0.2668, 0.8416, 0.3262], ["O", 0.6173, 0.9083, 0.4321], ["O", 0.1371, 0.7661, 0.7524], ["O", 0.0712, 0.515, 0.6438], ["O", 0.6498, 0.8794, 0.7138], ["O", 0.8619, 0.2261, 0.7169], ["O", 0.2372, 0.4833, 0.3299], ["Hf", 0.0785, 0.6849, 0.6746], ["O", 0.9608, 0.5966, 0.2289], ["H", 0.8075, 0.2442, 0.2725], ["H", 0.4372, 0.1639, 0.2054], ["H", 0.0103, 0.6875, 0.2129], ["H", 0.3864, 0.7716, 0.2607], ["H", 0.9544, 0.3398, 0.8136], ["H", 0.9248, 0.5299, 0.9093], ["H", 0.7782, 0.5123, 0.8891], ["H", 0.5805, 0.3745, 0.9184]]}, "definitions": "The barrier for holes is the channel's valence edge less the insulator's, and that for electrons is the insulator's conduction edge less the channel's. By our own rule, the glass's valence edge passes over one filled level for every 20 anions, which in oxides usually puts it 0.2 to 0.7 eV under the highest, and with nitrogen can put it further. Its conduction edge passes over up to as many empty levels that are spread over fewer than ten atoms.", "run_times": ["r²SCAN and HSE06 on the channel in our DFT code, 2 runs (3 to 12 atoms): 8 to 30 s each on 16 vCPUs (AMD EPYC, Intel Xeon).", "melt, quench and vibrations of the glass with PET-MAD, 6 runs (96 atoms): 1,964 to 2,461 s each on 4 vCPUs (AMD EPYC).", "r²SCAN relaxation of the glass in our DFT code, 6 runs (96 atoms): 124 to 821 s each on 16 vCPUs (AMD EPYC).", "levels of the glass in our DFT code, once with HSE06 and twice with dielectric-dependent PBE0, 6 runs (96 atoms): 454 to 756 s each on 16 vCPUs (AMD EPYC, Intel Xeon).", "melt and quench of the film with PET-MAD, 16 runs (124 atoms): 992 to 2,353 s each on 4 vCPUs (AMD EPYC, Intel Xeon).", "relaxation of the sheet on the film with PET-MAD and D3, 16 runs (160 atoms): 532 to 794 s each on 4 vCPUs (AMD EPYC).", "r²SCAN+rVV10 relaxation of the stack in our DFT code, 16 runs (160 atoms): 77 to 261 s each on 16 vCPUs (AMD EPYC, Intel Xeon)."]}